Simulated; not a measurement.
{"material": "amorphous Sn₆₃Ga₃₂Zn₅ oxide", "family": "amorphous oxide semiconductors", "design": {"base": "Sn", "second": "Zn", "second_percent": 5, "third": "Ga", "third_percent": 32, "fourth": null, "fourth_percent": 0}, "nominal_atomic_percent": {"Ga": 11.47, "O": 64.16, "Sn": 22.58, "Zn": 1.79}, "method": "One cell of this glass, which learned potentials quenched from the melt and DFT then relaxed. One cell's values scatter about the glass's. Springs kept the hot anions from pairing. So fast a quench leaves more disorder than a real glass has, and the composition may really crystallise or unmix. VASP then calculated the cells in r²SCAN+rVV10 at one k-point, without spin. A cell counts as relaxed if no force is over 0.15 eV/Å. A learned potential proposes how the ions follow a strain or a field, and directions in which it slides are pinned. That can leave one cell's modulus a fifth too high. The moduli are Voigt's averages, an upper bound. Neighbours are counted within 1.32 times the cation's usual distance to its three nearest anions, and their means are over the cations. The mean bond length averages each kind of bond's median. The formation energy is from the elements' crystals and molecules, whose runs had their own cutoff and k-meshes, with no correction. The electrons' responses are plain r²SCAN's. The spectrum is of independent electrons on a finer mesh, with the empty bands raised by HSE06's shift. Tauc's line is fitted where α is 30,000 to 200,000 per cm, and no gap is given where it ends well below the cells' lowest transitions. The index is at 633 nm, from ε∞ in a finite field, with that spectrum's dispersion.", "check_against_measurements": {"summary": "Against measurements on dense films and bulk glasses of oxides and oxynitrides, this method's mean error, and its root-mean-square error in a change, were: density 1% low and 5% (45 cases); Young's modulus 18% low and 21% (29 cases); index 1% high and 3% (34 cases); dielectric constant κ 3% low and 37% (76 cases); Tauc gap 13% low and 23% (31 cases, and 1 with no value). Over amorphous materials of all sorts, they were 1% high and 2% for 50 bond lengths, and 1% high and 13% for 53 coordination numbers. No formation energy or thermal conductivity was compared.", "properties": {"density": {"bar": "met", "least_change_taken_as_resolved": "12%"}, "Young's modulus": {"bar": "missed, with an error in a change of 21% (23% among films), against a bar of 11% and 64% for predicting no change", "least_change_taken_as_resolved": "26%"}, "refractive index": {"bar": "missed, with an error in a change of 4.1% among films, against a bar of 3.5% and 19% for predicting no change", "least_change_taken_as_resolved": "7%"}, "dielectric constant κ": {"bar": "missed, with an error in a change of 37% (45% among films), against a bar of 15% and 90% for predicting no change", "least_change_taken_as_resolved": "57%"}, "mean bond length": {"bar": "missed, with an error in a change of 2.7% among films, against a bar of 2% and 22% for predicting no change", "least_change_taken_as_resolved": "4%"}, "mean coordination number": {"bar": "missed, with an error in a change of 13% (15% among films), against a bar of 10% and 69% for predicting no change", "least_change_taken_as_resolved": "17%"}}}, "atoms_in_the_cell": {"Ga": 12, "O": 64, "Sn": 22, "Zn": 2}, "density_g_per_cm3": 6.112, "youngs_modulus_gpa": 114.712, "mean_coordination": 5.361, "mean_bond_length_angstrom": 2.02, "formation_energy_ev_per_atom": -1.778, "bulk_modulus_gpa": 103.778, "shear_modulus_gpa": 43.591, "failures": [], "structure_from_the_learned_potential": {"cubic_cell_side_angstrom": 10.797, "positions_angstrom": {"Ga": [[1.461, 2.345, 8.183], [3.323, 3.831, 0.371], [5.601, 0.485, 1.983], [6.225, 5.782, 10.754], [9.248, 0.661, 2.211], [8.266, 2.566, 0.519], [5.762, 3.442, 2.104], [4.737, 8.707, 4.226], [7.25, 1.873, 3.981], [7.833, 4.215, 8.784], [0.443, 8.863, 1.615], [2.758, 3.489, 2.983]], "O": [[0.039, 3.628, 1.471], [5.052, 0.764, 6.057], [7.312, 0.09, 4.656], [6.631, 6.767, 1.5], [0.894, 2.652, 9.931], [3.176, 2.385, 7.158], [8.195, 8.785, 0.095], [9.768, 0.677, 5.069], [5.18, 7.448, 10.034], [5.567, 8.501, 5.808], [3.364, 9.232, 7.126], [9.675, 1.203, 0.52], [3.347, 7.366, 1.485], [7.389, 1.224, 10.136], [3.117, 6.297, 8.38], [6.489, 9.46, 8.388], [7.315, 5.995, 5.56], [5.22, 9.625, 2.774], [1.874, 0.133, 5.62], [2.822, 8.759, 9.819], [9.823, 5.857, 0.837], [10.625, 8.74, 5.224], [8.293, 2.285, 2.476], [10.652, 5.95, 9.046], [10.2, 6.082, 6.393], [2.642, 2.527, 4.476], [1.752, 4.234, 7.92], [2.072, 6.831, 5.675], [0.74, 7.33, 2.655], [5.514, 1.916, 3.356], [1.823, 5.063, 3.279], [0.155, 8.24, 10.667], [10.072, 10.604, 8.873], [4.818, 6.798, 3.962], [6.548, 4.349, 3.483], [9.081, 3.554, 9.977], [5.145, 1.903, 0.9], [7.794, 0.625, 7.545], [7.886, 2.828, 5.375], [3.666, 2.873, 9.606], [0.239, 2.164, 6.774], [5.616, 10.002, 0.358], [4.551, 5.096, 10.277], [8.193, 8.967, 6.097], [7.458, 10.731, 2.021], [10.516, 3.725, 4.474], [4.121, 4.321, 2.048], [8.919, 3.809, 7.351], [2.524, 2.468, 1.444], [4.601, 4.596, 6.339], [7.612, 8.213, 3.393], [8.845, 8.219, 8.572], [2.872, 8.755, 4.057], [9.846, 9.699, 2.568], [6.81, 3.91, 0.6], [7.634, 5.92, 9.536], [1.999, 5.163, 0.057], [1.85, 0.484, 8.526], [4.571, 0.414, 8.854], [0.796, 8.259, 7.689], [0.31, 1.227, 2.874], [6.12, 3.462, 8.557], [9.031, 5.76, 3.674], [1.208, 10.418, 0.666]], "Sn": [[9.689, 7.948, 6.855], [0.807, 1.629, 0.941], [2.686, 6.875, 3.26], [0.756, 1.735, 4.781], [0.994, 9.703, 9.459], [8.932, 4.68, 5.454], [9.276, 7.131, 10.172], [5.531, 1.933, 9.744], [6.511, 10.171, 6.438], [4.777, 9.303, 9.483], [6.802, 8.832, 1.575], [6.995, 6.245, 3.49], [1.271, 6.099, 7.426], [9.076, 1.804, 6.677], [0.087, 4.471, 10.402], [8.188, 10.231, 9.332], [3.36, 0.399, 7.126], [3.25, 6.79, 10.405], [8.929, 9.593, 4.354], [3.878, 4.31, 8.164], [1.83, 8.864, 5.821], [10.655, 5.214, 2.713]], "Zn": [[5.377, 6.333, 5.911], [4.377, 2.7, 5.524]]}}, "structure_relaxed_by_dft": {"cubic_cell_side_angstrom": 10.774, "positions_angstrom": {"Ga": [[1.471, 2.336, 8.167], [3.32, 3.816, 0.37], [5.552, 0.491, 1.992], [6.215, 5.779, 10.73], [9.226, 0.663, 2.21], [8.252, 2.577, 0.525], [5.757, 3.453, 2.109], [4.716, 8.692, 4.238], [7.228, 1.859, 3.978], [7.809, 4.213, 8.759], [0.455, 8.846, 1.612], [2.755, 3.476, 2.982]], "O": [[0.035, 3.619, 1.467], [5.043, 0.734, 6.024], [7.288, 0.078, 4.647], [6.615, 6.761, 1.506], [0.893, 2.644, 9.911], [3.189, 2.385, 7.127], [8.176, 8.773, 0.103], [9.74, 0.666, 5.068], [5.176, 7.429, 10.026], [5.551, 8.46, 5.823], [3.358, 9.204, 7.109], [9.652, 1.196, 0.512], [3.324, 7.351, 1.49], [7.371, 1.236, 10.114], [3.118, 6.283, 8.355], [6.485, 9.428, 8.382], [7.324, 5.999, 5.567], [5.198, 9.604, 2.778], [1.854, 0.135, 5.614], [2.815, 8.735, 9.795], [9.788, 5.846, 0.832], [10.597, 8.704, 5.199], [8.266, 2.301, 2.472], [10.639, 5.945, 9.02], [10.184, 6.052, 6.373], [2.636, 2.507, 4.473], [1.752, 4.223, 7.892], [2.077, 6.809, 5.648], [0.735, 7.301, 2.653], [5.471, 1.932, 3.383], [1.809, 5.044, 3.279], [0.16, 8.215, 10.639], [10.06, 10.606, 8.854], [4.799, 6.783, 3.951], [6.539, 4.352, 3.5], [9.067, 3.556, 9.951], [5.139, 1.926, 0.903], [7.772, 0.624, 7.537], [7.861, 2.816, 5.378], [3.648, 2.85, 9.576], [0.243, 2.149, 6.767], [5.584, 9.99, 0.351], [4.54, 5.078, 10.252], [8.17, 8.941, 6.085], [7.427, 10.724, 2.016], [10.489, 3.696, 4.471], [4.112, 4.332, 2.056], [8.911, 3.805, 7.339], [2.528, 2.445, 1.447], [4.607, 4.586, 6.31], [7.598, 8.207, 3.392], [8.851, 8.222, 8.553], [2.849, 8.748, 4.043], [9.82, 9.665, 2.552], [6.806, 3.934, 0.606], [7.619, 5.927, 9.497], [1.987, 5.152, 0.067], [1.865, 0.479, 8.519], [4.576, 0.409, 8.815], [0.79, 8.241, 7.662], [0.301, 1.214, 2.867], [6.098, 3.455, 8.532], [9.014, 5.741, 3.656], [1.215, 10.392, 0.66]], "Sn": [[9.658, 7.909, 6.826], [0.808, 1.622, 0.936], [2.683, 6.851, 3.274], [0.743, 1.742, 4.77], [0.993, 9.679, 9.432], [8.911, 4.655, 5.434], [9.253, 7.121, 10.15], [5.512, 1.922, 9.718], [6.501, 10.137, 6.434], [4.763, 9.275, 9.451], [6.775, 8.824, 1.573], [6.985, 6.247, 3.495], [1.275, 6.085, 7.403], [9.06, 1.799, 6.677], [0.09, 4.463, 10.369], [8.179, 10.222, 9.323], [3.352, 0.399, 7.097], [3.24, 6.771, 10.386], [8.911, 9.577, 4.344], [3.88, 4.29, 8.131], [1.815, 8.849, 5.808], [10.635, 5.224, 2.684]], "Zn": [[5.372, 6.328, 5.913], [4.407, 2.675, 5.465]]}}, "run_times": ["melt and quench on the learned potential PET-MAD-S 1.6 (with VASP's single points, to correct its pressure), 6 runs (98 to 103 atoms): 2,136 to 4,822 s each on 16 vCPUs (AMD EPYC, Intel Xeon).", "r²SCAN+rVV10 relaxation in VASP, 6 runs (98 to 103 atoms): 634 to 1,913 s each on 16 vCPUs (AMD EPYC, Intel Xeon).", "r²SCAN response to a field in VASP, 4 runs (98 to 103 atoms): 1,524 to 3,151 s each on 16 vCPUs (AMD EPYC, Intel Xeon).", "r²SCAN+rVV10 force constants in VASP, 4 runs (98 to 103 atoms): 1,439 to 2,501 s each on 16 vCPUs (AMD EPYC, Intel Xeon).", "r²SCAN+rVV10 elastic constants in VASP, 6 runs (98 to 103 atoms): 2,339 to 3,136 s each on 16 vCPUs (AMD EPYC, Intel Xeon).", "HSE06 levels in VASP, 4 runs (98 to 103 atoms): 217 to 456 s each on 16 vCPUs (AMD EPYC, Intel Xeon).", "r²SCAN optical spectrum in VASP, 4 runs (98 to 103 atoms): 1,304 to 2,587 s each on 16 vCPUs (AMD EPYC, Intel Xeon)."]}